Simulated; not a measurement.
{"formula": "CaWO4", "space_group": "I4_1/a", "property": "point defect", "of": {"defect": "interstitial Ca"}, "method": {"name": "HSE06 supercell at one k-point, with the atoms held where r²SCAN left them after a search in PBEsol, and corrected for its size", "program": "VASP 6.6.1, with our DFT code for the band gap and the permittivities, and pydefect 0.10.1 for the correction", "known_error": "This sort of defect wasn't checked systematically, but donors' levels deeper than 0.1 eV were 0.3 eV from measured ones on average, and anion vacancies' 0.5 eV."}, "notes": ["Charges from +2 to −2 were calculated, in a supercell of 60 atoms whose images lie 10.0 Å apart. There, at one mean-value k-point, away from Γ, VASP relaxed 13 defect structures with PBEsol, and then, with r²SCAN, the best at each charge that the defect held. A relaxation stops, often at its first step in the second functional, once it is predicted to gain under 4 meV more in the first or 8 meV in the second, and that gain is counted. One that runs out of steps may have up to 50 meV left. The size correction (after Kumagai and Oba) uses a static permittivity of 9.3 to 10.9 by axis.", "Only its likeliest places were calculated, so a lower one may have been missed.", "The remaining notes are on the crystal's structure and ground state.", "In a wide-gap oxide of Ti, V, Nb, Ta, Mo or W, the gap in r²SCAN is typically 0 to 15% below the measured edge of absorption, by our tests."], "caution": "Some of these results are doubtful; see the notes after them.", "values": {"stable_charges": null, "transition_levels": null}, "structure": {"origin_choice": 2, "cell": {"a": 5.243, "c": 11.342}, "sites": [["Ca", "4a", 0, 0.25, 0.125], ["W", "4b", 0, 0.25, 0.625], ["O", "16f", 0.1533, 0.0086, 0.711]], "relaxed_in": "r²SCAN", "starting_structure": "a measured one from the Crystallography Open Database"}, "ground_state": {"method": "r²SCAN", "program": "our DFT code", "energy_above_hull_meV_per_atom": 0, "magnetic_order": "none"}, "notes_on_the_results": {"notes": ["VASP then ran HSE06 on five of the defect's structures and on the perfect cell, with the atoms held. Those are the states that were stable in r²SCAN or might become so, and the hybrid hasn't tested any other charge. The valence-band top is the perfect cell's highest level, moved by r²SCAN's step from its k-point to the true top, and the gap of 5.7 eV is HSE06's by our DFT code. These values leave out spin–orbit coupling, which narrows the ground state's gap by 0.04 eV.", "Its levels in HSE06 aren't settled, since not every run finished soundly.", "Counting from the valence-band top, the study from r²SCAN's energies, in the same gap, has (+2/+1) at 3.86 eV; (+1/0) at 4.55 eV; (0/−1) at 4.77 eV. Not all of that study's levels are settled.", "These further numbers aren't settled. By HSE06's own states, at +2, +1 and −1, (+2/+1) lies 1.83 eV below the conduction-band bottom, and (+1/−1) lies 1.06 eV below the conduction-band bottom.", "The remaining notes are on the crystal's structure and ground state.", "An estimate puts this formula's other structure higher. It rests on a stored DFT result in our DFT code's r²SCAN+rVV10, shifted by a fit to the scale of our DFT code's r²SCAN. Only the shift depends on a structure that a learned potential relaxed."]}, "run_times": {"this_property": ["Our DFT code, r²SCAN single point (12 atoms, 75 k-points): 6 s on 4 vCPUs (AMD EPYC).", "Our DFT code, HSE06 single point with band energies (12 atoms, 32 k-points, bands at 1 k-point): 16 s on 16 vCPUs (AMD EPYC).", "Our DFT code, r²SCAN single point with band energies (12 atoms, 128 k-points, bands at 4 k-points): 9 s on 4 vCPUs (AMD EPYC).", "Our DFT code, r²SCAN DFPT Γ-point phonons, permittivity and Born charges with their ground state (12 atoms, 75 k-points, further k-points of its own for the field's response): 15 s on 16 vCPUs (AMD EPYC).", "pydefect, finite-size charge corrections, 17 runs: 2 to 4 s each on 4 vCPUs, summing to 41 s.", "Its runs, timed or not, include those on the perfect crystal, and the semilocal search for the defect's structures."]}}